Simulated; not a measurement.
{"formula": "HfNiSi", "space_group": "Pnma", "property": "Bader charges", "method": {"name": "r²SCAN, with Bader's analysis of the density", "program": "our DFT code", "known_error": "In our tests on over 100 crystals, our DFT code's and VASP's mean charges of an element differed by 0.01 e in the median, and by about 0.3 e at most, in perchlorates, where our DFT code's match a calculation with all the electrons."}, "notes": ["A Bader charge is not an oxidation state: in a salt it's usually smaller, and in an alloy it also counts how the atoms share the space.", "Our own script averages the atoms' charges, and gives any maximum of the density on a bond between two like atoms of a non-metal or metalloid to those atoms.", "Electrons between the atoms, as in an electride, count as an atom's unless the density has a maximum there.", "The values leave out spin–orbit coupling."], "caution": "The crystal's structure or ground state is in some doubt; see the notes after the results.", "structure": {"cell": {"a": 6.393, "b": 3.771, "c": 7.18}, "sites": [["Hf", "4c", 0.0166, 0.25, 0.1856], ["Ni", "4c", 0.1399, 0.25, 0.5616], ["Si", "4c", 0.2725, 0.25, 0.8859]], "relaxed_in": "r²SCAN", "starting_structure": "a calculated one from the Materials Project"}, "values": {"mean_charges_e": {"Hf": 1.59, "Ni": -0.65, "Si": -0.94}, "mean_basin_volumes_Å3": {"Hf": 13.3, "Ni": 13.4, "Si": 16.5}}, "ground_state": {"method": "r²SCAN", "program": "our DFT code", "energy_above_hull_meV_per_atom": 0, "magnetic_order": "none"}, "notes_on_the_results": {"notes": ["The remaining notes are on the crystal's structure and ground state.", "Learned potentials relaxed some other structures of this formula and put them higher, and DFT didn't calculate them, so one may still be lower."]}, "run_times": {"this_property": ["Our DFT code, r²SCAN single point with Bader charges (12 atoms, 500 k-points): 53 s on 4 vCPUs (AMD EPYC)."]}}